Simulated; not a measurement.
{"formula": "Ga27As26N", "space_group": "P1", "property": "point defect", "of": {"defect": "N on Ga's site", "site": ["Ga", "1a", 0.2599, 0.5225, 0.9256]}, "method": {"name": "HSE06 supercell at one k-point, with the atoms held where r²SCAN left them after a search in PBEsol, and corrected for its size", "program": "VASP 6.6.1, with our DFT code for the band gap and the permittivities, and pydefect 0.10.1 for the correction", "known_error": "This sort of defect wasn't checked systematically, but donors' levels deeper than 0.1 eV were 0.3 eV from measured ones on average, and anion vacancies' 0.5 eV."}, "notes": ["Charges from +2 to −2 were calculated, in a supercell of 108 atoms whose images lie 13.8 Å apart. There, at one mean-value k-point, away from Γ, VASP relaxed 21 defect structures with PBEsol, and then, with r²SCAN, the best at each charge that the defect held. A relaxation stops, often at its first step in the second functional, once it is predicted to gain under 4 meV more in the first or 8 meV in the second, and that gain is counted. One that runs out of steps may have up to 50 meV left. The size correction (after Kumagai and Oba) uses a static permittivity of 14.1. Of three sites it is on the one that is lowest at a charge of +2, by 0.13 and 0.17 eV in PBEsol. Its other charges were started only there, and on another site its levels may differ. Of the 27 sites that Ga has, only three were calculated.", "But for a few atoms, the crystal's cell is nearly 27 copies of a smaller one. The smaller cell's bands and phonon branches are folded into this one's zone, so a gap may be direct, or a state or mode lie at Γ, only by that folding.", "Only the nearest neighbours are listed, so longer bonds may be left out."], "caution": "Some of these results are doubtful; see the notes after them.", "structure": {"cell": {"a": 6.882, "b": 13.181, "c": 14.335, "alpha": 67.9, "beta": 85.42, "gamma": 85.01}, "sites": [["Ga", "1a", 0, 0, 0], ["Ga", "1a", 0.0177, 0.1609, 0.4059], ["Ga", "1a", 0.0405, 0.0774, 0.6989], ["Ga", "1a", 0.1148, 0.2237, 0.1156], ["Ga", "1a", 0.1475, 0.2975, 0.8168], ["Ga", "1a", 0.1812, 0.3713, 0.5194], ["Ga", "1a", 0.2198, 0.4449, 0.2231], ["Ga", "1a", 0.2599, 0.5225, 0.9256], ["Ga", "1a", 0.2938, 0.5942, 0.6295], ["Ga", "1a", 0.3386, 0.6636, 0.334], ["Ga", "1a", 0.3704, 0.7435, 0.0373], ["Ga", "1a", 0.4067, 0.8224, 0.7366], ["Ga", "1a", 0.4372, 0.8952, 0.4421], ["Ga", "1a", 0.482, 0.9686, 0.1477], ["Ga", "1a", 0.5194, 0.041, 0.8449], ["Ga", "1a", 0.573, 0.1292, 0.5289], ["Ga", "1a", 0.605, 0.1901, 0.2831], ["Ga", "1a", 0.6293, 0.2587, 0.9705], ["Ga", "1a", 0.6667, 0.3339, 0.6692], ["Ga", "1a", 0.7044, 0.3786, 0.3759], ["Ga", "1a", 0.7416, 0.4822, 0.0754], ["Ga", "1a", 0.7755, 0.5571, 0.7779], ["Ga", "1a", 0.8087, 0.6281, 0.4793], ["Ga", "1a", 0.8485, 0.6998, 0.1887], ["Ga", "1a", 0.8888, 0.7797, 0.8882], ["Ga", "1a", 0.9213, 0.8525, 0.5898], ["Ga", "1a", 0.9612, 0.9253, 0.2972], ["As", "1a", 0.0252, 0.804, 0.0298], ["As", "1a", 0.0615, 0.8817, 0.7291], ["As", "1a", 0.0897, 0.9627, 0.4333], ["As", "1a", 0.1371, 0.0294, 0.1391], ["As", "1a", 0.1745, 0.1032, 0.8408], ["As", "1a", 0.2103, 0.1797, 0.5378], ["As", "1a", 0.2466, 0.2488, 0.259], ["As", "1a", 0.2868, 0.3262, 0.9562], ["As", "1a", 0.3226, 0.3991, 0.6586], ["As", "1a", 0.368, 0.4664, 0.363], ["As", "1a", 0.3983, 0.5482, 0.066], ["As", "1a", 0.4342, 0.6257, 0.7666], ["As", "1a", 0.4671, 0.6983, 0.4716], ["As", "1a", 0.5096, 0.7718, 0.1768], ["As", "1a", 0.5456, 0.8452, 0.8783], ["As", "1a", 0.5833, 0.927, 0.577], ["As", "1a", 0.6216, 0.9983, 0.2883], ["As", "1a", 0.6572, 0.0671, 0.9875], ["As", "1a", 0.6947, 0.1435, 0.6832], ["As", "1a", 0.7669, 0.2855, 0.1136], ["As", "1a", 0.8032, 0.3612, 0.8104], ["As", "1a", 0.836, 0.4308, 0.5079], ["As", "1a", 0.8742, 0.5021, 0.2193], ["As", "1a", 0.9155, 0.5848, 0.917], ["As", "1a", 0.9494, 0.6567, 0.6188], ["As", "1a", 0.9932, 0.7295, 0.3248], ["N", "1a", 0.7264, 0.2146, 0.3984]], "relaxed_in": "r²SCAN", "starting_structure": "a calculated one from the Open Quantum Materials Database"}, "values": {"host_band_gap_eV": 1.07, "stable_charges": [1, 0, -1, -2], "further_charges_may_be_stable": true, "transition_levels": [{"charges": "+1/0", "above_valence_band_eV": 0.34, "below_conduction_band_eV": 0.73}, {"charges": "0/-1", "above_valence_band_eV": 0.98, "below_conduction_band_eV": 0.09}, {"charges": "-1/-2", "above_valence_band_eV": 1.06, "below_conduction_band_eV": 0.01}]}, "ground_state": {"method": "r²SCAN", "program": "our DFT code", "energy_above_hull_meV_per_atom": 28, "magnetic_order": "none"}, "notes_on_the_results": {"notes": ["VASP then ran HSE06 on five of the defect's structures and on the perfect cell, with the atoms held. Those are the states that were stable in r²SCAN or might become so, and the hybrid hasn't tested any other charge. The valence-band top is the perfect cell's highest level, moved by r²SCAN's step from its k-point to the true top, and the gap of 1.1 eV is HSE06's by our DFT code.", "As the Fermi level rises through the gap, the defect's charge seems to go from +1 to 0, then −1, then −2. (+1/0) lies 0.34 eV above the valence-band top and 0.73 eV below the conduction-band bottom. (0/−1) lies 0.98 eV above the valence-band top and 0.09 eV below the conduction-band bottom. (−1/−2) lies 1.06 eV above the valence-band top and 0.01 eV below the conduction-band bottom.", "Counting from the valence-band top, the study from r²SCAN's energies, in the same gap, has (+1/0) at 0.21 eV; (0/−1) at 0.96 eV; (−1/−2) at 0.97 eV.", "At a charge of +1, with one unpaired electron and 64% of the atoms' spin on four As and one N, it has 4 As at 2.13 to 2.19 Å, where Ga had 4 As at 2.44 Å. At a charge of 0, it has 4 As at 2.15 to 2.23 Å, where Ga had 4 As at 2.44 Å. At a charge of −1, with one unpaired electron and 59% of the atoms' spin on one N and one As, it has 3 As at 1.93 to 2.27 Å, where Ga had 4 As at 2.44 Å (of which 1 As is now 3.35 Å away), and lies 1.1 Å off the site. At a charge of −2, it has 2 As at 1.84 Å, where Ga had 4 As at 2.44 Å (of which 2 As are now 2.94 to 3.58 Å away), and lies 1.5 Å off the site.", "That near the conduction-band bottom, and at so high a charge, (−1/−2) may not lie in the gap at all, given the error of the correction for the cell's size.", "The study in r²SCAN has these doubts, which the hybrid hasn't tested. A separate search, for the crystal's doping limits, found this defect lower, with a formation energy at the valence-band top of 6.51 eV at a charge of −2, though perhaps on another site. So a stable charge or a level may be missing or wrong here.", "The charge −1 is stable by only 0.04 eV, which is within this method's error, so it may not be stable at all.", "The remaining notes are on the crystal's structure and ground state.", "At its size, the gap in r²SCAN is typically 20 to 40% too narrow, by our tests, and can be under half the real one."]}, "run_times": {"this_property": ["Our DFT code, r²SCAN single point (54 atoms, 12 k-points): 3.2 min on 4 vCPUs (Intel Xeon Platinum 8375C).", "Our DFT code, HSE06 single point (54 atoms, 4 k-points): 11 min on 32 vCPUs (AMD EPYC).", "Our DFT code, r²SCAN single point with band energies (54 atoms, 20 k-points, bands at 4 k-points): 61 s on 16 vCPUs (AMD EPYC).", "Our DFT code, r²SCAN DFPT Γ-point phonons, permittivity and Born charges with their ground state (54 atoms, 36 k-points, further k-points of its own for the field's response): 2.4 h on 16 vCPUs (AMD EPYC).", "pydefect, finite-size charge corrections, 23 runs: 1 to 3 s each on 4 vCPUs, summing to 46 s.", "Its runs, timed or not, include those on the perfect crystal, and the semilocal search for the defect's structures."]}}